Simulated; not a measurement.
{"material": "amorphous SiO₂/largely crystalline HfO₂ with an oxide layer of 50% Ba and 50% Li", "family": "dipole layers between amorphous silica and largely crystalline hafnia", "design": {"dopant": "Li", "codopant": "Ba", "share": 50}, "added_cations_1e14_per_cm2": {"Ba": 3.63, "Li": 3.63}, "method": "Learned potentials made this structure. NEP89 quenched the two films, and PET-MAD relaxed them, and then, with every mass set to 25 u, melted the middle of the stack at 5000 K, held it at 3200 K for 4.5 ps, cooled it to 1400 K in 9 ps and then to 100 K, and relaxed it. r²SCAN at 500 eV (PAW, Γ point, dipole correction) then relaxed it for up to 12 steps, towards 0.12 eV/Å. Atoms tagged 0 stayed where the potentials put them, and those tagged 2 moved as one body. The undoped stacks' and crystalline oxides' values were calculated beforehand in the DFT code, with the same PAW files. A threshold shift is the vacuum step of a blank, which is the same stack with a layer of HfO₂, less this stack's.", "check_against_measurements": "This method missed its check: for six elements, differences between mean shifts were 0.32 V off, where 0.25 was allowed and predicting no change gives 0.44. That supports a large change's direction, and not its size. The other quantities are unchecked. No measured shift was compared for Ba. No measured shift was compared for Li.", "limits": "There is no silicon channel, gate metal or fixed charge, and the layer was put at the interface by hand. The potentials have no explicit long-range electrostatics. PET-MAD's energies favour large dipoles more than r²SCAN's do, so it probably exaggerates differences between layers. The slab's free faces can set its gap. The melt's height is fixed by an assumed volume for each oxide, which the added thickness mostly repeats.", "note": "This is one small glass. Its step scatters from glass to glass by 0.6 to 1.2 V, depending on the layer, so only the mean of many is a prediction. A state's shares are as the DFT code divides it among the atoms, and another division would give other shares.", "zero_of_the_shifts": "The blank only adds HfO₂ to HfO₂, which should shift nothing, yet its vacuum step lies 0.26 ± 0.05 V from that of the stack with no layer, for an unknown cause. So the zero of these shifts is unsure by about that much, and those from the blank were mostly more negative than the measured ones.", "threshold_shift_of_all_cells_V": {"mean": -1.158, "standard_error": 0.077, "cells": 126, "mean_from_the_stack_with_no_layer": -0.893}, "r2SCAN": {"vacuum_step_hafnia_less_silica_eV": 0.608, "slab_gap_eV": 3.679, "highest_filled_state_shares": {"O": 0.95, "Si": 0.0, "Hf": 0.05, "Ba": 0.0, "Li": 0.0}, "lowest_empty_state_shares": {"O": 0.7, "Si": 0.2, "Hf": 0.02, "Ba": 0.06, "Li": 0.03}, "threshold_shift_V": -1.898, "largest_force_left_eV_per_angstrom": 0.062, "dopants": {"Ba": {"effective_coordination_number": 4.98, "oxygen_bond_angstrom": 2.652, "share_of_its_oxygens_on_Si": 0.47, "share_of_its_oxygens_on_Hf": 0.65}, "Li": {"effective_coordination_number": 3.43, "oxygen_bond_angstrom": 1.998, "share_of_its_oxygens_on_Si": 0.6, "share_of_its_oxygens_on_Hf": 0.6}}, "Si_O_Si_bridges": 42, "oxygens_on_one_Si": 12, "O_O_bonds": 0}, "structure_from_the_learned_potentials": {"cell_angstrom": [10.5, 10.5, 29.0], "elements": "O Si O Si O O O Si Si Si Si O O O O O O O Si O O O O O O O O Si Si O O O Si Si Si Si O O O O O Si O Si Si O O Si O O O Si Si Si O O Si O O O O O O O O O O Si Si O O Si O O O Hf Hf O O O O Hf Hf O O Hf O O O Hf Hf O Hf O O O O O O Hf Hf Hf O Hf Hf O O O O O O O O O Hf Hf Hf O O O O Hf Hf O O O Hf O O Hf O Hf Hf O Hf O O O O Hf O O O O Ba O Li O O Ba Li O O Ba O Ba Li Li", "tags": "00011100100010000111001100100010110000110000111000011111110011111011111012211122112222122111112111222211121111111112222122222211112121212212222211111111111111", "positions_angstrom": [[5.39, 8.342, 6.057], [2.246, 3.444, 6.141], [2.34, 6.485, 8.125], [3.556, 8.862, 11.178], [9.161, 5.165, 10.974], [4.279, 4.562, 12.376], [1.194, 2.421, 5.424], [0.856, 8.887, 6.64], [7.837, 4.468, 10.303], [4.861, 2.137, 6.756], [2.404, 6.354, 6.496], [0.125, 1.775, 7.749], [9.582, 9.534, 10.775], [1.341, 10.381, 6.202], [5.27, 7.155, 8.373], [6.27, 3.005, 6.768], [5.158, 4.375, 8.616], [3.314, 3.858, 10.229], [2.044, 1.165, 11.284], [5.846, 6.39, 13.292], [3.773, 2.955, 5.849], [7.704, 4.504, 8.651], [9.024, 0.059, 13.193], [2.618, 2.367, 12.22], [3.962, 6.274, 6.127], [1.108, 8.76, 8.237], [2.562, 7.928, 10.289], [6.443, 4.4, 7.62], [5.823, 9.786, 6.671], [7.312, 9.922, 6.082], [7.342, 0.38, 10.328], [1.628, 7.661, 5.901], [8.313, 2.78, 17.636], [6.916, 1.759, 11.02], [0.986, 2.712, 8.729], [5.941, 8.342, 9.228], [6.418, 5.698, 6.628], [5.719, 9.681, 8.3], [3.091, 10.428, 11.085], [0.425, 8.767, 13.148], [4.353, 1.982, 8.307], [0.433, 1.247, 6.245], [5.031, 0.62, 6.197], [8.786, 10.09, 6.635], [10.221, 9.872, 12.276], [5.034, 8.56, 10.543], [3.598, 8.342, 12.68], [1.553, 7.498, 9.139], [9.752, 8.802, 6.372], [9.444, 0.815, 5.783], [1.853, 4.984, 5.806], [2.726, 4.056, 12.137], [0.2, 5.149, 10.409], [5.848, 4.942, 12.566], [0.718, 0.671, 12.071], [5.508, 2.358, 10.537], [7.414, 0.192, 13.433], [8.042, 2.898, 10.731], [0.121, 3.906, 9.376], [8.699, 10.322, 8.25], [7.521, 8.331, 9.585], [6.526, 5.089, 11.03], [6.777, 4.025, 13.479], [0.349, 6.614, 9.724], [1.611, 1.721, 9.838], [2.088, 3.343, 7.74], [1.397, 4.869, 11.432], [8.352, 9.761, 9.737], [4.507, 3.097, 9.489], [7.251, 0.464, 15.009], [6.93, 1.512, 12.613], [5.295, 6.881, 6.771], [5.875, 7.543, 19.947], [7.766, 0.509, 23.572], [7.438, 9.259, 21.759], [5.043, 5.595, 19.358], [5.737, 10.078, 16.138], [3.212, 6.095, 18.636], [10.207, 0.514, 23.522], [4.909, 9.265, 21.563], [6.148, 6.082, 17.825], [2.225, 4.203, 18.267], [1.075, 4.008, 22.048], [2.515, 4.007, 23.574], [4.956, 7.513, 23.521], [8.912, 5.759, 23.148], [4.911, 1.345, 16.181], [7.766, 4.008, 23.576], [2.188, 2.258, 21.76], [10.49, 2.253, 19.368], [7.326, 7.703, 18.434], [6.702, 8.254, 15.354], [5.392, 2.236, 19.375], [0.616, 0.381, 19.913], [2.516, 0.508, 23.574], [0.856, 4.144, 19.879], [1.516, 2.269, 18.123], [8.72, 7.439, 19.895], [7.438, 2.26, 21.761], [3.66, 5.758, 23.149], [3.661, 9.257, 23.148], [6.325, 4.01, 22.049], [9.997, 5.387, 14.771], [9.857, 5.822, 19.158], [10.011, 9.134, 19.344], [2.188, 9.259, 21.76], [2.355, 4.053, 16.299], [8.506, 9.301, 18.076], [6.748, 2.446, 17.896], [9.037, 3.879, 18.694], [6.272, 0.482, 20.004], [6.23, 4.058, 20.017], [0.626, 9.092, 17.647], [0.809, 5.702, 17.643], [1.354, 5.421, 15.25], [1.074, 0.509, 22.048], [8.912, 2.259, 23.15], [10.207, 4.014, 23.518], [10.161, 2.266, 21.564], [5.856, 9.173, 17.889], [7.766, 7.508, 23.573], [1.076, 7.509, 22.046], [8.911, 9.258, 23.148], [2.516, 7.507, 23.572], [10.16, 9.268, 21.562], [10.159, 5.768, 21.563], [4.761, 9.585, 19.503], [2.135, 4.406, 13.676], [3.146, 8.891, 18.618], [1.95, 7.557, 17.831], [2.188, 5.757, 21.759], [5.418, 8.235, 13.776], [6.325, 7.509, 22.048], [4.285, 9.365, 15.03], [6.325, 0.508, 22.047], [8.81, 6.563, 17.555], [7.438, 5.758, 21.762], [10.207, 7.514, 23.519], [4.054, 3.725, 18.858], [3.661, 2.258, 23.15], [4.91, 2.264, 21.565], [4.956, 4.013, 23.521], [4.956, 0.51, 23.52], [4.909, 5.767, 21.564], [9.23, 3.254, 13.582], [0.775, 7.442, 19.684], [3.831, 5.598, 9.378], [8.353, 3.158, 16.071], [1.915, 7.292, 15.709], [2.75, 1.753, 15.391], [2.144, 8.336, 13.953], [6.62, 9.447, 12.816], [3.917, 0.861, 19.123], [9.547, 8.673, 15.663], [9.221, 1.494, 18.065], [7.365, 5.568, 15.604], [2.185, 0.308, 18.699], [6.544, 2.259, 15.844]]}, "structure_after_r2SCAN": {"cell_angstrom": [10.5, 10.5, 29.0], "elements": "O Si O Si O O O Si Si Si Si O O O O O O O Si O O O O O O O O Si Si O O O Si Si Si Si O O O O O Si O Si Si O O Si O O O Si Si Si O O Si O O O O O O O O O O Si Si O O Si O O O Hf Hf O O O O Hf Hf O O Hf O O O Hf Hf O Hf O O O O O O Hf Hf Hf O Hf Hf O O O O O O O O O Hf Hf Hf O O O O Hf Hf O O O Hf O O Hf O Hf Hf O Hf O O O O Hf O O O O Ba O Li O O Ba Li O O Ba O Ba Li Li", "tags": "00011100100010000111001100100010110000110000111000011111110011111011111012211122112222122111112111222211121111111112222122222211112121212212222211111111111111", "positions_angstrom": [[5.39, 8.342, 6.057], [2.246, 3.444, 6.141], [2.34, 6.485, 8.125], [3.552, 8.851, 11.177], [9.141, 5.175, 10.951], [4.218, 4.589, 12.36], [1.194, 2.421, 5.424], [0.856, 8.887, 6.64], [7.814, 4.466, 10.306], [4.861, 2.137, 6.756], [2.404, 6.354, 6.496], [0.125, 1.775, 7.749], [9.586, 9.53, 10.744], [1.341, 10.381, 6.202], [5.27, 7.155, 8.373], [6.27, 3.005, 6.768], [5.158, 4.375, 8.616], [3.294, 3.855, 10.197], [2.045, 1.156, 11.26], [5.831, 6.368, 13.25], [3.773, 2.955, 5.849], [7.704, 4.504, 8.651], [9.036, 0.041, 13.149], [2.621, 2.36, 12.178], [3.962, 6.274, 6.127], [1.108, 8.76, 8.237], [2.563, 7.914, 10.281], [6.443, 4.4, 7.62], [5.823, 9.786, 6.671], [7.312, 9.922, 6.082], [7.331, 0.39, 10.297], [1.628, 7.661, 5.901], [8.262, 2.753, 17.558], [6.902, 1.756, 11.019], [0.986, 2.712, 8.729], [5.941, 8.342, 9.228], [6.418, 5.698, 6.628], [5.719, 9.681, 8.3], [3.088, 10.414, 11.075], [0.455, 8.754, 13.079], [4.353, 1.982, 8.307], [0.433, 1.247, 6.245], [5.031, 0.62, 6.197], [8.786, 10.09, 6.635], [10.233, 9.87, 12.24], [5.027, 8.565, 10.53], [3.593, 8.301, 12.658], [1.553, 7.498, 9.139], [9.752, 8.802, 6.372], [9.444, 0.815, 5.783], [1.853, 4.984, 5.806], [2.675, 4.052, 12.15], [0.184, 5.163, 10.397], [5.802, 4.923, 12.534], [0.703, 0.68, 12.024], [5.494, 2.36, 10.536], [7.425, 0.147, 13.397], [8.025, 2.9, 10.73], [0.121, 3.906, 9.376], [8.699, 10.322, 8.25], [7.519, 8.331, 9.572], [6.486, 5.089, 10.995], [6.719, 3.969, 13.407], [0.33, 6.621, 9.694], [1.619, 1.702, 9.806], [2.088, 3.343, 7.74], [1.396, 4.9, 11.4], [8.342, 9.765, 9.735], [4.498, 3.098, 9.488], [7.265, 0.403, 14.967], [6.92, 1.47, 12.599], [5.295, 6.881, 6.771], [5.794, 7.526, 19.852], [7.676, 0.49, 23.472], [7.347, 9.24, 21.658], [4.96, 5.582, 19.281], [5.717, 10.068, 16.088], [3.117, 6.083, 18.586], [10.116, 0.495, 23.421], [4.819, 9.246, 21.462], [6.04, 6.079, 17.728], [2.168, 4.192, 18.191], [0.985, 3.99, 21.947], [2.424, 3.989, 23.474], [4.866, 7.495, 23.42], [8.821, 5.74, 23.047], [4.927, 1.343, 16.063], [7.675, 3.99, 23.476], [2.098, 2.24, 21.659], [10.432, 2.235, 19.276], [7.243, 7.68, 18.347], [6.669, 8.214, 15.317], [5.325, 2.228, 19.276], [0.554, 0.36, 19.797], [2.425, 0.489, 23.473], [0.774, 4.137, 19.775], [1.434, 2.266, 17.996], [8.642, 7.415, 19.792], [7.348, 2.242, 21.66], [3.57, 5.74, 23.048], [3.571, 9.239, 23.047], [6.235, 3.992, 21.948], [9.929, 5.409, 14.7], [9.786, 5.805, 19.067], [9.929, 9.124, 19.241], [2.097, 9.24, 21.659], [2.399, 4.077, 16.23], [8.425, 9.271, 17.96], [6.686, 2.472, 17.784], [8.981, 3.864, 18.586], [6.189, 0.47, 19.894], [6.154, 4.048, 19.914], [0.532, 9.048, 17.54], [0.74, 5.67, 17.498], [1.274, 5.421, 15.254], [0.984, 0.49, 21.948], [8.821, 2.241, 23.049], [10.116, 3.996, 23.417], [10.07, 2.247, 21.463], [5.772, 9.149, 17.818], [7.676, 7.49, 23.473], [0.985, 7.49, 21.945], [8.821, 9.24, 23.048], [2.425, 7.489, 23.471], [10.069, 9.249, 21.462], [10.069, 5.749, 21.462], [4.676, 9.581, 19.419], [2.036, 4.328, 13.66], [3.055, 8.905, 18.519], [1.891, 7.549, 17.768], [2.098, 5.739, 21.659], [5.426, 8.216, 13.749], [6.235, 7.49, 21.947], [4.279, 9.366, 14.958], [6.234, 0.49, 21.947], [8.73, 6.53, 17.456], [7.348, 5.739, 21.661], [10.116, 7.495, 23.418], [3.99, 3.715, 18.753], [3.57, 2.239, 23.049], [4.82, 2.246, 21.465], [4.865, 3.994, 23.42], [4.866, 0.492, 23.419], [4.819, 5.749, 21.464], [9.219, 3.257, 13.555], [0.695, 7.419, 19.567], [3.842, 5.603, 9.442], [8.355, 3.095, 15.98], [1.872, 7.284, 15.626], [2.748, 1.8, 15.331], [2.147, 8.336, 13.95], [6.646, 9.398, 12.764], [3.854, 0.857, 18.978], [9.493, 8.53, 15.593], [9.132, 1.457, 18.018], [7.253, 5.483, 15.595], [2.112, 0.309, 18.582], [6.556, 2.212, 15.755]]}, "run_times": ["melt and quench of 2 cells with the learned potential PET-MAD, 64 runs (158 atoms): 1,966 to 4,964 s each on 4 vCPUs (AMD EPYC, Intel Xeon).", "r²SCAN relaxation, 126 runs (158 atoms): 101 to 1,729 s each on 16 vCPUs (AMD EPYC, Intel Xeon).", "HSE06 single point, 4 runs (158 atoms): 410 to 620 s each on 16 vCPUs (AMD EPYC)."]}